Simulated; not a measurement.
{"formula": "Ag2GaAlTe4", "space_group": "I-4", "property": "effective masses", "method": {"name": "r²SCAN+rVV10 without spin–orbit coupling or phonons, as the bare bands' conductivity masses, averaged over each edge's carriers at 300 K", "program": "The DFT code and BoltzTraP2 26.3.1", "known_error": "In our tests against HSE06 with spin–orbit coupling, r²SCAN's mean masses were 8% off for the electrons of 12 semiconductors and 13% off for the holes of nine, which were mostly too light."}, "notes": ["A carrier's mass is the harmonic mean over directions.", "The distance to the next band is the least at one k-point, among the states within 0.1 eV of the edge.", "Spin–orbit coupling on its heavy atoms can change the masses markedly.", "The remaining notes are on the crystal's structure and ground state.", "r²SCAN+rVV10 puts Cu's and Ag's filled d levels too high, so such a compound's gap is typically 0.6 to 1.1 eV too narrow, and can close.", "With spin–orbit coupling a gap in r²SCAN+rVV10 is usually too narrow, so it needn't be nearer the real one than the gap without."], "values": {"electron_mass_mₑ": 0.13, "electron_masses_by_direction_mₑ": {"in the ab plane": 0.13, "along c": 0.13}, "electron_density_of_states_mass_mₑ": 0.12, "effective_density_of_conduction_states_at_300_K_per_cm3": 1.1e+18, "conduction_bottom_at": "Γ", "distance_to_the_next_conduction_band_eV": 0.93, "hole_mass_mₑ": 0.48, "hole_masses_by_direction_mₑ": {"in the ab plane": 0.61, "along c": 0.34}, "hole_density_of_states_mass_mₑ": 0.52, "effective_density_of_valence_states_at_300_K_per_cm3": 9.4e+18, "valence_top_at": "Γ", "distance_to_the_next_valence_band_eV": 0.12}, "structure": {"cell": {"a": 6.338, "c": 12.03}, "sites": [["Ag", "2a", 0, 0, 0], ["Ag", "2c", 0, 0.5, 0.25], ["Ga", "2b", 0, 0, 0.5], ["Al", "2d", 0, 0.5, 0.75], ["Te", "8g", 0.2304, 0.25, 0.6254]], "relaxed_in": "r²SCAN+rVV10", "starting_structure": "a calculated one from the Open Quantum Materials Database"}, "ground_state": {"method": "r²SCAN+rVV10", "program": "dft", "energy_above_hull_meV_per_atom": 1, "magnetic_order": "none"}, "run_times": {"this_property": ["r²SCAN+rVV10 single point with band energies (8 atoms, 36 k-points, bands at 39 k-points): 41 s on 4 vCPUs (Intel Xeon).", "r²SCAN+rVV10 single point with band energies, 5 runs (8 atoms, 36 k-points): from 19 s (bands at 213 k-points) to 23 s (bands at 320 k-points) on 16 vCPUs (AMD EPYC), summing to 1.8 min.", "BoltzTraP2, band interpolation and Boltzmann transport (8 atoms, 4 bands, 740 irreducible k-points): 20 s on 4 vCPUs (Intel Xeon).", "Together these used 32 vCPU-minutes."]}}